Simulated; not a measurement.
{"formula": "YbCd6", "space_group": "I23", "property": "a calculation that gave no result", "of": "relaxed structure and ground state", "method": {"name": "optB88-vdW", "program": "VASP 6.6.1", "in_general": "The crystal is relaxed with density functional theory in VASP, a plane-wave PAW code, using optB88-vdW, a nonlocal van der Waals functional, with spin. DFT starts from a learned potential's guess (PET-MAD or PET-OMat) where that lies near the starting structure, and from the starting structure too where the guess goes far. A few collinear magnetic orders are tried wherever a moment survives, and the relaxation keeps the starting symmetry unless such an order lowers it. All this is at 0 K, for perfectly ordered crystals, without zero-point energy, spin–orbit coupling or a Hubbard U. VASP gives the energies, forces and stresses, and our own optimiser moves the atoms and the cell, with the stress corrected for the finite cutoff.", "caveats": ["In the real crystal, the Cd₄ tetrahedron at the centre of each cluster takes several orientations at random. Here they all have the same idealised one, with corners on the threefold axes."]}, "notes": ["Its times may leave out other runs that it had begun."], "structure": {"relaxed_in": null, "starting_structure": "one of 1971 from the Crystallography Open Database, in which we moved one misplaced Cd site", "before_relaxation": {"space_group": "I23", "cell": {"a": 15.638}, "sites": [["Yb", "24f", 0, 0.1879, 0.3014], ["Cd", "24f", 0, 0.2305, 0.0914], ["Cd", "8c", 0.43, 0.43, 0.43], ["Cd", "24f", 0.201, 0.114, 0.3434], ["Cd", "8c", 0.1645, 0.1645, 0.1645], ["Cd", "24f", 0, 0.4055, 0.3488], ["Cd", "12d", 0.4065, 0, 0], ["Cd", "8c", 0.8355, 0.8355, 0.8355], ["Cd", "24f", 0.799, 0.886, 0.6566], ["Cd", "12e", 0.1956, 0, 0.5]]}}, "notes_on_the_results": {"notes": ["It was stopped before it finished."]}, "run_times": {"this_calculation": ["The learned potential PET-MAD, first guess at the structure, which DFT may not use (84 atoms): 17 s on 4 vCPUs (AMD EPYC).", "VASP, optB88-vdW single point, 2 runs (84 atoms, 2×2×2 k-mesh, spin-polarised, light settings): 4.3 to 9.1 h each on 32 vCPUs.", "The learned potential PET-OMat, finite-difference Hessian to precondition DFT's relaxation, 2 runs (84 atoms): 15 to 17 s each on 4 vCPUs.", "VASP, optB88-vdW relaxation, unfinished, 2 runs (84 atoms): 10 h (3×3×3 k-mesh) and 10 h (2×2×2 k-mesh) on 32 vCPUs.", "Together these used 1069 vCPU-hours."]}}